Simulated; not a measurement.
{"formula": "Nb4CP2", "space_group": "P-62m", "property": "electric field gradients and quadrupole couplings", "method": {"name": "r²SCAN", "program": "dft", "known_error": "In our tests on 74 crystals, 83 quadrupole couplings of various elements lay typically 10% from the measured ones, and within 25% four times in five, though small ones can be far off."}, "notes": ["The gradients are for atoms at rest. Vzz is the tensor's principal value of largest size. A coupling is the size of eQVzz/h, for the isotope's tabulated quadrupole moment Q (Stone, IAEA, INDC(NDS)-0833, 2021). A site's number counts its element's sites in the structure's order."], "caution": "Some of these results are doubtful; see the notes after them.", "structure": {"cell": {"a": 10.241, "c": 3.363}, "sites": [["Nb", "3f", 0.1839, 0, 0], ["Nb", "3f", 0.4673, 0, 0], ["Nb", "6k", 0.2077, 0.7553, 0.5], ["C", "3g", 0.3288, 0, 0.5], ["P", "1b", 0, 0, 0.5], ["P", "2c", "1/3", "2/3", 0], ["P", "3f", 0.7182, 0, 0]], "relaxed_in": "r²SCAN", "starting_structure": "a guess, made by putting other elements into another crystal's structure, and relaxing or resizing it with learned potentials"}, "values": {"sites": {"Nb1": {"Vzz_1e21_V_per_m2": -2.24, "asymmetry": 0.76, "Vzz_axis": "at right angles to c", "isotope": "93Nb", "quadrupole_coupling_size_MHz": 17.3, "highest_NQR_line_MHz": 2.75}, "Nb2": {"Vzz_1e21_V_per_m2": 11.8, "asymmetry": 0.14, "Vzz_axis": "at right angles to c", "isotope": "93Nb", "quadrupole_coupling_size_MHz": 91.2, "highest_NQR_line_MHz": 15.2}, "Nb3": {"Vzz_1e21_V_per_m2": -8.04, "asymmetry": 0.27, "Vzz_axis": "at right angles to c (towards a neighbouring C)", "isotope": "93Nb", "quadrupole_coupling_size_MHz": 62.2, "highest_NQR_line_MHz": 10.3}, "C": {"Vzz_1e21_V_per_m2": 0.38, "asymmetry": 0.83}, "P1": {"Vzz_1e21_V_per_m2": 1.35, "asymmetry": 0.0}, "P2": {"Vzz_1e21_V_per_m2": -4.15, "asymmetry": 0.0}, "P3": {"Vzz_1e21_V_per_m2": 0.41, "asymmetry": 0.63}}}, "ground_state": {"method": "r²SCAN", "program": "dft", "energy_above_hull_meV_per_atom": 3, "magnetic_order": "none"}, "notes_on_the_results": {"notes": ["By Löwdin's projections, Nb1's d orbitals hold 4.29 electrons, and dxy + dx²−y² − (dxz + dyz)/2 − dz² is −0.01, with z along the axis of Vzz; Nb2's d orbitals hold 4.23 electrons, and dxy + dx²−y² − (dxz + dyz)/2 − dz² is +0.04, with z along the axis of Vzz; Nb3's d orbitals hold 4.37 electrons, and dxy + dx²−y² − (dxz + dyz)/2 − dz² is −0.04, with z along the axis of Vzz. These counts move charge from anions to cations, so they compare only between sites with like neighbours, and to about 0.03 electron. A positive imbalance makes Vzz more positive, but uneven p orbitals, which aren't counted, often outweigh it.", "At C, P1, P2 and P3, a coarser mesh of k-points may change the gradient by up to a quarter, or by 0.04 × 10²¹ V/m² where it is small.", "Where the asymmetry is near 1, Vzz's sign and axis say little."]}, "run_times": {"this_property": ["r²SCAN single point with electric field gradients, 2 runs (21 atoms): 11 s (375 k-points) and 27 s (931 k-points) on 16 vCPUs.", "r²SCAN single point (21 atoms, 375 k-points): 18 s on 16 vCPUs (AMD EPYC).", "Together these used 15 vCPU-minutes."]}}